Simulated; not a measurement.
{"formula": "ZnMn2F6", "space_group": "Pnnm", "property": "electric field gradients and quadrupole couplings", "method": {"name": "r²SCAN+U (U = 1.7 eV on Mn)", "program": "dft", "known_error": "In our tests on 74 crystals, none a known magnet or with a U, 83 quadrupole couplings lay typically 10% from the measured ones, but small ones can be far off, and in four salts with nearly degenerate d orbitals Fe's Mössbauer splittings were mostly 1.6 to 3 times too large."}, "notes": ["The gradients are for atoms at rest. Vzz is the tensor's principal value of largest size. A coupling is the size of eQVzz/h, for the isotope's tabulated quadrupole moment Q (Stone, IAEA, INDC(NDS)-0833, 2021). A site's number counts its element's sites in the structure's order.", "The gradients are those of the magnetic state, whose order, uneven filling of the orbitals or slight distortion can give a site a gradient or an asymmetry that the structure's symmetry forbids. Where it makes a site's atoms differ, the largest is given. An NQR line leaves out the hyperfine field of that order, which would split it.", "The remaining notes are on the crystal's structure and ground state.", "In our tests on five chlorides and bromides, the gap in r²SCAN with a U was up to 1.5 eV too narrow. We have tested no fluoride, whose gap may be several eV too narrow.", "r²SCAN+U can choose the wrong magnetic order, or give one to a crystal that really has none."], "structure": {"cell": {"a": 4.919, "b": 5.455, "c": 8.947}, "sites": [["Zn", "2a", 0, 0, 0], ["Mn", "4f", 0, 0.5, 0.1884], ["F", "4g", 0.1936, 0.3219, 0], ["F", "8h", 0.2237, 0.8377, 0.1657]], "relaxed_in": "r²SCAN+U (U = 1.7 eV on Mn)", "starting_structure": "a calculated one from the Alexandria database"}, "values": {"sites": {"Zn": {"Vzz_1e21_V_per_m2": -2.71, "asymmetry": 0.75, "isotope": "67Zn", "quadrupole_coupling_size_MHz": 7.99, "highest_NQR_line_MHz": 2.2}, "Mn": {"Vzz_1e21_V_per_m2": 1.52, "asymmetry": 0.78, "Vzz_axis": "at 72° to its shortest bond (to F)", "isotope": "55Mn", "quadrupole_coupling_size_MHz": 12.1, "highest_NQR_line_MHz": 3.32}, "F1": {"Vzz_1e21_V_per_m2": -3.94, "asymmetry": 0.68}, "F2": {"Vzz_1e21_V_per_m2": -6.65, "asymmetry": 0.38}}}, "ground_state": {"method": "r²SCAN+U", "program": "dft", "energy_above_hull_meV_per_atom": 32, "magnetic_order": "antiferromagnetic"}, "notes_on_the_results": {"notes": ["By Löwdin's projections, Mn's d orbitals hold 5.19 electrons, and dxy + dx²−y² − (dxz + dyz)/2 − dz² is +0.01, with z along the axis of Vzz. These counts move charge from anions to cations, so they compare only between sites with like neighbours, and to about 0.03 electron. A positive imbalance makes Vzz more positive, but uneven p orbitals, which aren't counted, often outweigh it.", "The remaining notes are on the crystal's structure and ground state.", "Another structure of this formula, one from Alexandria in space group P4_2/mnm, lies 29 meV per atom below the crystal."]}, "run_times": {"this_property": ["r²SCAN+U single point with electric field gradients (18 atoms, 150 k-points, spin-polarised): 23 s on 16 vCPUs (AMD EPYC).", "r²SCAN+U single point (18 atoms, 150 k-points, spin-polarised): 45 s on 16 vCPUs (AMD EPYC).", "Together these used 18 vCPU-minutes."]}}